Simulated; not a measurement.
{"formula": "La8SiBi3Te4", "space_group": "R-3m", "property": "optical response and colour of a metal", "method": {"name": "r²SCAN+rVV10", "program": "dft", "known_error": "In our tests on 21 metals, its reflectance near 633 nm missed the measured one by 4 percentage points in the median, but by 19 to 28 in copper, TiN and AuAl₂, and in an earlier test by 38 in VN."}, "notes": ["The spectrum is that of independent particles, without local fields or spin–orbit coupling. The free electrons' damping isn't calculated, but taken as 0.1 eV. The transitions between bands are smeared by 0.1 eV, and their lifetimes, which would smooth peaks and dips, are left out.", "A reflectance is a flat surface's at normal incidence, and the colour is that of its mirror reflection in daylight. They and ε are means over polarisations. The film is free-standing and has that mean ε, and the sunlight is AM1.5G. The sphere is far smaller than the wavelength, and a value for a range is a mean over photon energy.", "r²SCAN+rVV10 misplaces the f levels of La, so the transitions from or to them are unreliable.", "The lowest plasmon is taken as the first energy at which ε₁ rises through zero with an ε₂ under 2, or under 5 if that zero is sharp. The strongest peak of energy loss can lie far higher."], "values": {"unscreened_plasma_energy_of_free_electrons_eV": 3.39, "polarisation_of_plasmon_and_onset": "none, as they are those of the mean ε", "lowest_plasmon_eV": 1.01, "interband_onset_eV": null, "width_of_clear_window_above_plasmon_eV": 0.16, "reflectance_percent": {"450 nm": 34, "550 nm": 33, "633 nm": 31, "650 nm": 31}, "permittivity_at_633_nm": {"ε1": 8.4, "ε2": 6.9}, "interband_ε2": {"0.5 eV": 1.9, "0.75 eV": 1.3, "1 eV": 0.88, "1.25 eV": 1.5, "1.5 eV": 5.1, "2 eV": 6.9, "3 eV": 9.2, "5 eV": 9.7}, "colour_CIELAB": {"L*": 64, "a*": 0, "b*": -2, "C*": 2}, "sunlight_absorbed_by_an_opaque_piece_percent": 65, "daylight_through_a_10_nm_film_percent": 46, "width_of_hyperbolic_range_eV": 0.0, "absorption_of_a_small_sphere_in_water_um2_per_um3": {"400 to 700 nm": 11, "700 to 1350 nm": 7.2}, "mean_interband_ε2_from_800_to_2500_nm": 1.9}, "structure": {"cell": {"a": 9.211, "c": 22.508}, "sites": [["La", "6c", 0, 0, 0.2509], ["La", "18h", 0.1593, 0.8407, 0.079], ["Si", "3a", 0, 0, 0], ["Bi", "9e", 0.5, 0, 0], ["Te", "3b", 0, 0, 0.5], ["Te", "9d", 0.5, 0, 0.5]], "relaxed_in": "r²SCAN+rVV10", "starting_structure": "a guess, made by putting other elements into a known structure and scaling its cell"}, "ground_state": {"method": "r²SCAN+rVV10", "program": "dft", "energy_above_hull_meV_per_atom": 14, "magnetic_order": "none"}, "notes_on_the_results": {"notes": ["With the transitions between bands, the lowest plasmon lies at 1.01 eV, where the mean ε₁ rises through zero and ε₂, with the free electrons' part, is 2.0. By axis, the lowest plasmons are: 1.00 eV across c and 1.03 eV along c.", "Up to 8 eV, the mean ε₂ of the transitions between bands has a local peak of 9.8 at 4.8 eV. It is already over 1 at 0.3 eV, the lowest energy that is looked at, so no onset is given. But it falls under 1 higher up. Counting only energies below 5 eV, it stays there longest from 0.94 eV, and that stretch ends at 1.17 eV. It stays under 1 from the plasmon up to 1.17 eV, which is a clear window of 0.16 eV.", "Between 0.5 and 5 eV, a small sphere of it in water absorbs with its most prominent peak at 0.91 eV, where its cross-section for each volume is 36 μm² per μm³ and ε is −3.8 + 2.4i for the polarisation that absorbs most. By 5 eV that cross-section has risen further, to 46. The sphere's plasmon needs ε₁ near −3.5 and a small ε₂.", "From 5.19 eV to 5.58 eV, ε₁ is negative for one polarisation and positive for another. But to count as hyperbolic it has to be larger in size than ε₂ in both, and no such range is 0.05 eV wide. Within that stretch it comes nearest at 5.44 eV, where ε is 0.55 + 8.4i across c and −0.64 + 8.1i along c."]}, "run_times": {"this_property": ["r²SCAN+rVV10 single point with independent-particle optics (16 atoms, 5×5×5 k-mesh, 344 bands, k·p interpolation between the k-points): 3.0 min on 16 vCPUs (Intel Xeon)."]}}